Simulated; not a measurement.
{"material": "amorphous Si₇₄B₁₈Li₈ oxide", "family": "silicate glasses and oxynitrides", "design": {"base": "Si", "second": "Li", "second_percent": 8, "third": "B", "third_percent": 18, "fourth": null, "fourth_percent": 0, "nitrogen": 0}, "nominal_atomic_percent": {"B": 6.45, "Li": 2.87, "O": 64.16, "Si": 26.52}, "method": "One cell of this glass, which learned potentials quenched from the melt and DFT then relaxed. One cell's values scatter about the glass's. Springs kept the hot anions from pairing. So fast a quench leaves more disorder than a real glass has, and the composition may really crystallise or unmix. VASP then calculated the cells in r²SCAN+rVV10 at one k-point, without spin. A cell counts as relaxed if no force is over 0.15 eV/Å. A learned potential proposes how the ions follow a strain or a field, and directions in which it slides are pinned. That can leave one cell's modulus a fifth too high. The moduli are Voigt's averages, an upper bound. Neighbours are counted within 1.32 times the cation's usual distance to its three nearest anions, and their means are over the cations. The mean bond length averages each kind of bond's median. The formation energy is from the elements' crystals and molecules, whose runs had their own cutoff and k-meshes, with no correction. The electrons' responses are plain r²SCAN's. The spectrum is of independent electrons on a finer mesh, with the empty bands raised by HSE06's shift. Tauc's line is fitted where α is 30,000 to 200,000 per cm, and no gap is given where it ends well below the cells' lowest transitions. The index is at 633 nm, from ε∞ in a finite field, with that spectrum's dispersion.", "check_against_measurements": {"summary": "Against measurements on dense films and bulk glasses of oxides and oxynitrides, this method's mean error, and its root-mean-square error in a change, were: density 1% low and 5% (45 cases); Young's modulus 18% low and 21% (29 cases); index 1% high and 3% (34 cases); dielectric constant κ 3% low and 37% (76 cases); Tauc gap 13% low and 23% (31 cases, and 1 with no value). Over amorphous materials of all sorts, they were 1% high and 2% for 50 bond lengths, and 1% high and 13% for 53 coordination numbers. No formation energy or thermal conductivity was compared.", "properties": {"density": {"bar": "met", "least_change_taken_as_resolved": "12%"}, "Young's modulus": {"bar": "missed, with an error in a change of 21% (23% among films), against a bar of 11% and 64% for predicting no change", "least_change_taken_as_resolved": "26%"}, "refractive index": {"bar": "missed, with an error in a change of 4.1% among films, against a bar of 3.5% and 19% for predicting no change", "least_change_taken_as_resolved": "7%"}, "dielectric constant κ": {"bar": "missed, with an error in a change of 37% (45% among films), against a bar of 15% and 90% for predicting no change", "least_change_taken_as_resolved": "45%"}, "Tauc gap": {"bar": "missed, with an error in a change of 23%, against a bar of 9% and 39% for predicting no change", "least_change_taken_as_resolved": "26%"}, "mean bond length": {"bar": "missed, with an error in a change of 2.7% among films, against a bar of 2% and 22% for predicting no change", "least_change_taken_as_resolved": "4%"}, "mean coordination number": {"bar": "missed, with an error in a change of 13% (15% among films), against a bar of 10% and 69% for predicting no change", "least_change_taken_as_resolved": "17%"}}}, "atoms_in_the_cell": {"B": 6, "Li": 2, "O": 64, "Si": 27}, "density_g_per_cm3": 2.142, "youngs_modulus_gpa": 47.728, "mean_coordination": 3.714, "mean_bond_length_angstrom": 1.594, "formation_energy_ev_per_atom": -2.839, "static_dielectric_constant": 3.969, "refractive_index": 1.464, "tauc_gap_ev": 7.634, "bulk_modulus_gpa": 32.323, "shear_modulus_gpa": 19.032, "electronic_dielectric_constant": 2.121, "hse06_gap_between_levels_at_gamma_ev": 5.511, "failures": [], "structure_from_the_learned_potential": {"cubic_cell_side_angstrom": 11.27, "positions_angstrom": {"B": [[5.789, 4.076, 9.597], [8.532, 2.917, 3.259], [1.722, 6.742, 3.607], [8.73, 5.692, 1.757], [2.99, 1.519, 3.002], [3.324, 5.02, 4.389]], "Li": [[10.131, 0.936, 8.249], [9.912, 0.773, 1.723]], "O": [[2.949, 6.291, 4.065], [3.739, 8.533, 6.727], [4.475, 9.297, 1.696], [6.226, 0.808, 2.23], [0.186, 1.041, 0.954], [3.554, 8.922, 4.136], [4.634, 4.69, 4.656], [8.478, 0.697, 8.616], [4.409, 1.063, 0.286], [1.293, 6.361, 2.365], [5.108, 3.052, 9.066], [0.068, 6.846, 9.229], [2.352, 4.079, 4.529], [9.542, 4.477, 6.363], [1.793, 1.748, 3.56], [8.102, 3.744, 4.152], [0.235, 5.291, 0.174], [0.563, 3.894, 2.512], [8.464, 4.956, 0.642], [7.698, 6.323, 2.354], [8.372, 9.881, 6.194], [10.093, 9.102, 8.815], [4.733, 1.971, 6.731], [3.897, 2.467, 2.484], [7.336, 9.591, 8.747], [1.245, 2.081, 9.965], [10.955, 0.109, 9.745], [7.331, 6.539, 10.065], [0.001, 9.216, 11.149], [7.139, 3.956, 9.813], [4.517, 9.871, 10.419], [5.899, 10.003, 3.812], [5.662, 7.552, 3.263], [8.189, 8.272, 4.048], [6.976, 6.079, 4.885], [6.196, 1.073, 4.798], [9.985, 5.75, 2.287], [0.023, 3.012, 4.96], [0.836, 4.469, 9.007], [5.123, 7.432, 0.072], [6.431, 0.325, 10.252], [1.983, 10.907, 10.78], [6.73, 4.064, 6.325], [3.543, 0.277, 2.742], [3.893, 11.036, 5.668], [0.933, 7.548, 4.361], [5.103, 5.213, 9.919], [1.45, 8.982, 8.97], [4.039, 0.745, 8.978], [1.617, 9.756, 5.657], [6.352, 8.375, 6.634], [10.436, 9.48, 4.699], [8.987, 2.221, 6.091], [0.071, 8.007, 6.801], [5.103, 7.594, 8.814], [9.56, 5.008, 9.607], [11.263, 2.498, 7.572], [8.897, 2.137, 2.396], [8.294, 10.903, 3.742], [8.744, 10.349, 10.782], [2.648, 2.841, 7.94], [2.597, 8.38, 0.05], [5.029, 6.128, 6.719], [6.09, 10.97, 7.011]], "Si": [[4.854, 8.94, 3.205], [4.671, 1.128, 1.85], [8.2, 3.66, 5.822], [6.722, 0.094, 3.611], [7.159, 7.101, 3.651], [1.55, 9.359, 10.567], [4.176, 8.73, 0.227], [10.193, 9.992, 10.176], [0.121, 8.217, 8.401], [1.207, 2.96, 8.643], [5.02, 7.672, 7.217], [5.802, 5.243, 5.619], [0.207, 5.31, 1.79], [0.783, 0.776, 10.821], [4.839, 0.173, 10.271], [10.417, 3.058, 6.296], [3.22, 9.575, 5.578], [7.752, 10.975, 9.565], [8.822, 9.624, 4.67], [5.225, 0.615, 6.033], [5.705, 6.717, 10.025], [7.094, 9.72, 7.171], [1.178, 3.216, 3.844], [0.425, 8.696, 5.375], [8.127, 5.132, 10.341], [4.103, 2.166, 8.202], [11.116, 5.404, 9.868]]}}, "structure_relaxed_by_dft": {"cubic_cell_side_angstrom": 11.299, "positions_angstrom": {"B": [[5.833, 4.072, 9.593], [8.534, 2.926, 3.238], [1.73, 6.753, 3.619], [8.75, 5.692, 1.758], [2.987, 1.51, 3.004], [3.355, 5.028, 4.384]], "Li": [[10.105, 1.119, 8.419], [9.984, 0.824, 1.78]], "O": [[2.97, 6.288, 4.03], [3.725, 8.532, 6.728], [4.505, 9.297, 1.69], [6.23, 0.794, 2.242], [0.222, 1.116, 0.993], [3.574, 8.924, 4.135], [4.67, 4.696, 4.638], [8.465, 0.668, 8.642], [4.415, 1.043, 0.289], [1.264, 6.408, 2.376], [5.162, 3.032, 9.073], [0.084, 6.895, 9.277], [2.381, 4.086, 4.552], [9.571, 4.51, 6.352], [1.8, 1.757, 3.578], [8.126, 3.723, 4.164], [0.239, 5.323, 0.185], [0.59, 3.919, 2.539], [8.478, 4.976, 0.629], [7.725, 6.327, 2.361], [8.383, 9.89, 6.198], [10.133, 9.153, 8.839], [4.724, 1.954, 6.743], [3.91, 2.457, 2.487], [7.345, 9.581, 8.751], [1.235, 2.097, 9.986], [10.946, 0.154, 9.831], [7.342, 6.56, 10.088], [11.285, 9.267, 11.186], [7.189, 3.972, 9.81], [4.485, 9.883, 10.44], [5.915, 10.013, 3.808], [5.683, 7.553, 3.275], [8.206, 8.29, 4.042], [7.014, 6.082, 4.892], [6.208, 1.053, 4.811], [10.004, 5.716, 2.299], [0.046, 3.031, 4.991], [0.864, 4.51, 9.059], [5.094, 7.429, 0.034], [6.423, 0.27, 10.277], [1.963, 10.959, 10.831], [6.754, 4.065, 6.33], [3.538, 0.26, 2.739], [3.918, 11.037, 5.673], [0.957, 7.524, 4.427], [5.135, 5.21, 9.901], [1.455, 9.036, 9.015], [4.036, 0.748, 9.006], [1.626, 9.773, 5.636], [6.339, 8.409, 6.613], [10.459, 9.468, 4.715], [9.029, 2.237, 6.13], [0.095, 8.044, 6.838], [5.124, 7.598, 8.804], [9.601, 5.059, 9.632], [11.297, 2.568, 7.616], [8.881, 2.172, 2.344], [8.314, 10.921, 3.753], [8.739, 10.344, 10.801], [2.675, 2.873, 7.992], [2.575, 8.417, 0.079], [5.046, 6.142, 6.7], [6.112, 11.0, 7.035]], "Si": [[4.876, 8.941, 3.204], [4.676, 1.115, 1.855], [8.231, 3.669, 5.834], [6.735, 0.076, 3.621], [7.185, 7.106, 3.655], [1.542, 9.406, 10.618], [4.165, 8.737, 0.224], [10.204, 10.037, 10.206], [0.132, 8.261, 8.436], [1.229, 3.002, 8.682], [5.022, 7.684, 7.207], [5.83, 5.247, 5.613], [0.21, 5.325, 1.804], [0.778, 0.813, 10.878], [4.828, 0.153, 10.296], [10.457, 3.091, 6.318], [3.23, 9.581, 5.574], [7.746, 10.961, 9.585], [8.845, 9.632, 4.678], [5.237, 0.601, 6.05], [5.711, 6.724, 10.024], [7.104, 9.735, 7.174], [1.201, 3.232, 3.871], [0.433, 8.703, 5.392], [8.157, 5.158, 10.357], [4.125, 2.168, 8.226], [11.16, 5.448, 9.906]]}}, "run_times": ["melt and quench on the learned potential PET-MAD-S 1.6 (with VASP's single points, to correct its pressure), 6 runs (99 to 103 atoms): 2,869 to 4,139 s each on 4 vCPUs (Intel Xeon).", "r²SCAN+rVV10 relaxation in VASP, 6 runs (99 to 103 atoms): 349 to 1,216 s each on 16 vCPUs (AMD EPYC).", "r²SCAN response to a field in VASP, 4 runs (99 to 103 atoms): 1,344 to 2,287 s each on 16 vCPUs (AMD EPYC).", "r²SCAN response to a field in VASP (again, by damped steps, as the Born charges had missed their sum rule), 3 runs (99 to 103 atoms): 1,664 to 2,159 s each on 16 vCPUs (AMD EPYC).", "r²SCAN+rVV10 force constants in VASP, 4 runs (99 to 103 atoms): 371 to 907 s each on 16 vCPUs (AMD EPYC, Intel Xeon).", "r²SCAN+rVV10 elastic constants in VASP, 6 runs (99 to 103 atoms): 928 to 1,420 s each on 16 vCPUs (AMD EPYC, Intel Xeon).", "HSE06 levels in VASP, 4 runs (99 to 103 atoms): 127 to 181 s each on 16 vCPUs (AMD EPYC).", "r²SCAN optical spectrum in VASP, 4 runs (99 to 103 atoms): 285 to 913 s each on 16 vCPUs (AMD EPYC, Intel Xeon)."]}